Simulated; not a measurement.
{"material": "amorphous Si₅₀B₂₂Na₁₈Al₁₀ oxide", "nominal_atomic_percent": {"Al": 3.89, "B": 8.56, "Na": 7.0, "O": 61.09, "Si": 19.46}, "how_its_cells_were_made": "The learned potential PET-MAD-S 1.6 cooled 6 melts of about 103 atoms (starting temperature 4100 to 4500 K) at 110 to 120 K/ps, with its pressure corrected to DFT's, to 45% of their starting temperature, and then to 300 K in a few ps. VASP, in r²SCAN+rVV10 without spin, then relaxed each glass's atoms and volume at 0 K. Springs kept the hot anions from pairing. So fast a quench leaves more disorder than a real glass has, and the composition may really crystallise or unmix.", "cell": "Number 3 of 6. One cell's values scatter about the glass's.", "atoms_in_the_cell": {"Al": 4, "B": 8, "Na": 8, "O": 62, "Si": 20}, "structure": {"method": "A learned potential's quench, last relaxed in r²SCAN+rVV10 by our DFT code.", "cubic_cell_side_angstrom": 11.217, "positions_angstrom": {"Al": [[1.16, 9.62, 3.6], [0.88, 1.65, 7.91], [11.21, 5.89, 1.09], [9.39, 10.27, 2.59]], "B": [[4.49, 5.63, 0.62], [9.89, 0.42, 9.05], [1.11, 8.63, 1.18], [3.15, 6.53, 5.92], [8.25, 2.02, 0.86], [2.32, 4.41, 0.34], [2.2, 0.78, 9.96], [5.17, 2.4, 8.87]], "Na": [[8.48, 9.21, 7.91], [0.03, 5.62, 6.81], [7.89, 1.47, 6.63], [8.64, 7.58, 10.64], [3.29, 10.64, 1.73], [11.18, 2.51, 0.38], [8.84, 3.36, 3.43], [2.01, 5.92, 9.37]], "O": [[4.33, 9.4, 9.65], [4.28, 2.61, 7.88], [2.06, 10.83, 9.29], [0.58, 7.48, 0.75], [9.06, 7.13, 3.48], [6.99, 8.71, 9.59], [3.32, 5.18, 6.0], [7.35, 7.55, 1.46], [0.64, 2.62, 2.82], [8.49, 0.32, 8.78], [0.24, 4.09, 4.97], [11.12, 6.57, 8.92], [8.91, 8.74, 5.54], [11.11, 7.18, 5.28], [5.73, 0.67, 3.7], [4.97, 7.79, 2.72], [4.56, 9.76, 4.45], [4.8, 1.6, 1.47], [4.83, 2.66, 10.19], [9.4, 9.74, 0.92], [1.93, 8.78, 2.27], [7.92, 1.99, 10.72], [9.11, 2.96, 5.63], [0.25, 5.26, 2.66], [0.04, 1.48, 5.1], [5.06, 4.86, 4.07], [3.12, 0.78, 11.01], [7.89, 9.83, 3.34], [2.26, 1.29, 6.91], [9.43, 6.07, 1.05], [10.61, 9.22, 3.54], [3.27, 5.39, 0.04], [10.7, 0.58, 8.02], [6.85, 10.48, 5.65], [2.99, 9.34, 7.4], [5.08, 4.71, 1.45], [1.74, 9.3, 5.15], [0.4, 8.84, 7.5], [10.11, 0.6, 2.86], [9.15, 2.83, 1.32], [2.18, 7.05, 6.7], [1.51, 1.87, 9.58], [3.85, 2.77, 5.26], [10.32, 0.28, 10.37], [0.77, 9.85, 0.53], [6.44, 1.93, 8.56], [10.39, 8.98, 9.78], [1.88, 8.27, 9.54], [0.09, 3.07, 7.28], [3.92, 7.28, 5.08], [6.47, 8.04, 4.83], [2.53, 4.33, 3.59], [5.08, 6.81, 0.33], [2.78, 3.17, 0.68], [7.46, 1.08, 1.64], [6.18, 11.18, 10.18], [7.39, 5.33, 2.76], [4.74, 0.59, 6.21], [1.44, 0.1, 3.25], [6.45, 3.02, 2.96], [1.02, 4.7, 0.17], [5.59, 9.34, 0.65]], "Si": [[10.53, 10.02, 11.05], [4.95, 8.18, 4.29], [0.26, 1.17, 3.52], [1.73, 8.66, 6.57], [0.31, 8.09, 8.96], [6.13, 1.53, 2.41], [5.85, 9.58, 10.24], [2.88, 9.46, 8.99], [7.57, 9.25, 4.79], [3.69, 4.26, 4.71], [10.03, 7.96, 4.52], [3.93, 2.13, 0.21], [7.27, 1.01, 9.65], [3.71, 1.8, 6.56], [5.98, 4.54, 2.79], [10.68, 2.87, 5.8], [5.42, 11.01, 5.01], [8.38, 6.5, 2.18], [0.91, 4.1, 3.5], [5.78, 7.9, 1.32]]}}, "density": {"method": "The volume that VASP's r²SCAN+rVV10 gave after the learned potential's quench.", "known_error": "It was 4% from the measured density (root mean square) in 45 oxide glasses and dense films.", "g_per_cm3": 2.27}, "thermal_conductivity": {"method": "Calculated by the harmonic theory of Allen and Feldman, in r²SCAN+rVV10 without spin, by our plane-wave PAW DFT code. That relaxed the cell's atoms again at its volume, to 0.003 eV/Å, and found its force constants by perturbation theory, at 500 eV and Γ. They were interpolated to 4×4×4 wavevectors, with the long-ranged forces of the Born charges. A mode's diffusivity sums its couplings to the others by the heat flux, and we gave that sum's delta function a Gaussian's standard deviation of 1.4 meV, which is four spacings of the lower half of the modes. The modes have Bose–Einstein statistics, and the structure is frozen at every temperature. Anharmonicity, the long free paths of sound waves, any electrons' heat and a film's interfaces are left out.", "known_error": "It usually reads low, and it failed its check on films. For about 55 bulk oxide glasses at room temperature, it gave a median 0.8 of the measured value, and 0.65 to 1.1 for eight in ten. About a quarter of those were measured as diffusivities, which we multiplied by our own heat capacities. For 19 oxide and nitride films the median was 0.8 too, but that range was 0.5 to 1.6, and it predicted the changes between one laboratory's films no better than assuming none. In–Zn and In–Ga–Zn oxides read 0.45 to 0.75, and no oxide of Hf or Zr could be checked. Other temperatures are nearly unchecked, and the cold values can be much lower still, as Si₃N₄'s was at 100 K.", "at_300_k_w_per_m_k": 0.781, "along_x_y_and_z_at_300_k_w_per_m_k": [0.851, 0.732, 0.76], "by_temperature_w_per_m_k": {"100 K": 0.411, "150 K": 0.555, "200 K": 0.655, "250 K": 0.727, "300 K": 0.781, "400 K": 0.855, "500 K": 0.901, "600 K": 0.932}}, "dielectric_response": {"method": "Perturbation theory in r²SCAN+rVV10 by our DFT code, on a shifted 2×2×2 mesh, with the ions' part from the harmonic modes at Γ. One soft mode can dominate that part in a cell.", "known_error": "These weren't themselves checked against measurements. In 356 oxide cells both constants were a median 2% above those of a method in VASP, whose static constant erred by about 25% against measured oxides. That one was 1.6 to 1.8 times too high for five of nine films with much La or Zr, and only 0.4 to 0.6 of the four highest measured constants, those of Nb₂O₅, SrTa₂O₆, LaLuO₃ and a bismuth borate.", "electronic_dielectric_constant": 2.2, "static_dielectric_constant": 5.32, "mean_born_charges_e": {"Al": 2.67, "B": 2.12, "Na": 1.09, "O": -1.59, "Si": 3.11}}, "run_times": ["r²SCAN+rVV10 relaxation, perturbation theory with a field and Allen–Feldman sums in our DFT code (102 atoms): 464 s on 16 vCPUs (AMD EPYC)."]}